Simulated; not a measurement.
{"formula": "Tl2SrZnF6", "space_group": "C2/m", "property": "effective masses", "method": {"name": "r²SCAN without spin–orbit coupling or phonons, as the bare bands' conductivity masses, averaged over each edge's carriers at 300 K", "program": "The DFT code and BoltzTraP2 26.3.1"}, "notes": ["A carrier's mass is the harmonic mean over directions.", "The distance to the next band is the least at one k-point, among the states within 0.1 eV of the edge.", "Spin–orbit coupling on its heavy atoms can change the masses markedly.", "Coordinates of k are in the reciprocal axes of the conventional cell.", "The remaining notes are on the crystal's structure and ground state.", "Without spin–orbit coupling, the gap in r²SCAN of a halide of Tl or Pb is typically about 10% too narrow.", "With spin–orbit coupling a gap in r²SCAN is usually too narrow, so it needn't be nearer the real one than the gap without."], "caution": "Some of these results are doubtful; see the notes after them.", "structure": {"cell": {"a": 10.567, "b": 6.084, "c": 6.335, "beta": 124.36}, "sites": [["Tl", "4i", 0.2394, 0, 0.7249], ["Sr", "2a", 0, 0, 0], ["Zn", "2d", 0, 0.5, 0.5], ["F", "4i", 0.2722, 0, 0.2227], ["F", "8j", 0.0357, 0.2613, 0.3117]], "relaxed_in": "r²SCAN", "starting_structure": "a calculated one from the Alexandria database"}, "values": {"electron_mass_mₑ": 0.49, "electron_masses_by_direction_mₑ": {"normal to the bc plane": 0.3, "along b": 0.72, "along c": 0.76}, "electron_density_of_states_mass_mₑ": 0.54, "effective_density_of_conduction_states_at_300_K_per_cm3": 9.9e+18, "conduction_bottom_at": "zone-boundary point k = (1, 0, 0)", "distance_to_the_next_conduction_band_eV": 1.22, "hole_mass_mₑ": 3.2, "hole_masses_by_direction_mₑ": {"along b": 2.5, "at 10° from a": 3.1, "at 10° from the normal to the ab plane": 4.7}, "hole_density_of_states_mass_mₑ": 9.5, "effective_density_of_valence_states_at_300_K_per_cm3": 7.3e+20, "valence_top_at": "zone-boundary point k = (1, 0, 0)", "distance_to_the_next_valence_band_eV": 0.0}, "ground_state": {"method": "r²SCAN", "program": "dft", "energy_above_hull_meV_per_atom": 49, "magnetic_order": "none"}, "notes_on_the_results": {"on_the_method": {"known_error": "We have no test on bands as narrow as its holes', whose masses depend strongly on the functional, and whose real carriers often hop as small polarons."}}, "run_times": {"this_property": ["r²SCAN single point with band energies, 2 runs (10 atoms, 60 k-points): 7 s (bands at 1 k-point) and 14 s (bands at 88 k-points) on 4 vCPUs (Intel Xeon).", "r²SCAN single point with band energies, 4 runs (10 atoms, 60 k-points): from 11 s (bands at 263 k-points) to 19 s (bands at 320 k-points) on 16 vCPUs (Intel Xeon), summing to 53 s.", "BoltzTraP2, band interpolation and Boltzmann transport (10 atoms, 5 bands, 609 irreducible k-points): 7 s on 4 vCPUs (Intel Xeon).", "Together these used 16 vCPU-minutes."]}}